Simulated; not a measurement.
{"formula": "RbLiS", "space_group": "P4/nmm", "property": "electric field gradients and quadrupole couplings", "method": {"name": "r²SCAN", "program": "dft", "known_error": "In our tests on 74 crystals, 83 quadrupole couplings of various elements lay typically 10% from the measured ones, and within 25% four times in five, though small ones can be far off."}, "notes": ["The gradients are for atoms at rest. Vzz is the tensor's principal value of largest size. A coupling is the size of eQVzz/h, for the isotope's tabulated quadrupole moment Q (Stone, IAEA, INDC(NDS)-0833, 2021).", "The remaining notes are on the crystal's structure and ground state.", "The gap in r²SCAN is typically 20 to 30% too narrow, by our tests."], "caution": "The crystal's structure or ground state is in some doubt; see the notes after the results.", "values": {"sites": {"Rb": {"Vzz_1e21_V_per_m2": 1.05, "asymmetry": 0.0, "isotope": "87Rb", "quadrupole_coupling_size_MHz": 3.4, "highest_NQR_line_MHz": 1.7}, "Li": {"Vzz_1e21_V_per_m2": 0.097, "asymmetry": 0.0, "Vzz_axis": "along c", "isotope": "7Li", "quadrupole_coupling_size_MHz": 0.094, "highest_NQR_line_MHz": 0.047}, "S": {"Vzz_1e21_V_per_m2": 0.58, "asymmetry": 0.0, "isotope": "33S", "quadrupole_coupling_size_MHz": 0.968, "highest_NQR_line_MHz": 0.484}}}, "structure": {"origin_choice": 2, "cell": {"a": 4.41, "c": 7.266}, "sites": [["Rb", "2c", 0.25, 0.25, 0.3407], ["Li", "2a", 0.75, 0.25, 0], ["S", "2c", 0.25, 0.25, 0.8247]], "relaxed_in": "r²SCAN", "starting_structure": "a measured one from the Crystallography Open Database"}, "ground_state": {"method": "r²SCAN", "program": "dft", "energy_above_hull_meV_per_atom": 0, "magnetic_order": "none"}, "notes_on_the_results": {"notes": ["The remaining notes are on the crystal's structure and ground state.", "Learned potentials relaxed some other structures of this formula and put them higher, and DFT didn't calculate them, so one may still be lower."]}, "run_times": {"this_property": ["r²SCAN single point with electric field gradients (6 atoms, 294 k-points): 6 s on 4 vCPUs (AMD EPYC)."]}}